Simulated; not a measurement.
{"formula": "TiPd6Ag", "space_group": "P4/mmm", "property": "plasma frequency and Fermi velocity", "method": {"name": "r²SCAN", "program": "The DFT code and BoltzTraP2 26.3.1", "known_error": "In our tests on 28 metals, its plasma frequencies missed the measured ones by 13% in the median and were mostly too high, most of all in the magnets Fe and FeSn, at 1.7 and 2.6 times the measured."}, "notes": ["BoltzTraP2 interpolated the bands from 1085 irreducible k-points. The sums over the Fermi surface are at 300 K, without spin–orbit coupling. The plasma frequency is Drude's, unscreened. All electrons are taken to have one mean free path λ, which isn't calculated. Correlations that make electrons heavier are left out."], "values": {"plasma_frequency_eV": 4.45, "rms_fermi_velocity_1e5_m_per_s": 3.66, "resistivity_times_mean_free_path_1e-16_ohm_m2": 10.6, "lowest_plasma_frequency_eV": 3.76, "highest_plasma_frequency_eV": 4.76, "resistivity_times_mean_free_path_along_best_axis_1e-16_ohm_m2": 9.7, "resistivity_times_mean_free_path_along_worst_axis_1e-16_ohm_m2": 13.2}, "structure": {"cell": {"a": 3.924, "c": 7.861}, "sites": [["Ti", "1a", 0, 0, 0], ["Pd", "1c", 0.5, 0.5, 0], ["Pd", "1d", 0.5, 0.5, 0.5], ["Pd", "4i", 0, 0.5, 0.2391], ["Ag", "1b", 0, 0, 0.5]], "relaxed_in": "r²SCAN", "starting_structure": "a calculated one from the Alexandria database"}, "ground_state": {"method": "r²SCAN", "program": "dft", "energy_above_hull_meV_per_atom": 18, "magnetic_order": "none"}, "notes_on_the_results": {"notes": ["The plasma frequency is 4.76 eV in the ab plane and 3.76 along c, with a root mean square of 4.45. On their own k-mesh, these sums have 0.86 states per eV and atom at the Fermi level.", "The resistivity times λ is 9.70 × 10⁻¹⁶ Ω m² in the ab plane and 13.2 along c, with a harmonic mean of 10.6."]}, "run_times": {"this_property": ["r²SCAN single point with band energies, 2 runs (8 atoms, 384 k-points): 19 s (bands at 72 k-points) and 22 s (bands at 168 k-points) on 4 vCPUs (AMD EPYC).", "r²SCAN single point with band energies, 6 runs (8 atoms, 384 k-points): from 8 s (bands at 542 k-points) to 14 s (bands at 320 k-points) on 16 vCPUs (AMD EPYC), summing to 69 s.", "BoltzTraP2, band interpolation and Boltzmann transport, 4 runs (8 atoms, 7 bands): from 5 s (72 irreducible k-points) to 13 s (1,085 irreducible k-points) on 4 vCPUs (AMD EPYC), summing to 32 s.", "Together these used 23 vCPU-minutes."]}}